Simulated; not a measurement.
{"material": "amorphous Sr₀.₇Al₀.₃O₁.₁₅ on 4H-SiC", "family": "amorphous insulators on GaN and silicon carbide", "design": {"channel": "4H-SiC", "host": "Sr", "guest": "Al", "share": 0.3, "nitrogen": 0}, "what": "one periodic stack of amorphous Sr₀.₇Al₀.₃O₁.₁₅ and 4H-SiC(0001), with two interfaces", "formula": "Al14Sr33C120H24O66Si120", "method": "Quenched from the melt with the learned potential PET-MAD, and partly relaxed in r²SCAN with the channel's inner planes held. The barriers use this stack's line-up, HSE06 edges for the channel, and dielectric-dependent PBE0 edges for the vibrating glass. The channel is two mirrored halves, whose backs are capped with hydrogen and face each other across a gap.", "check_against_measurements": {"summary": "Barriers for holes were compared with 18 photoemission values from three groups, mostly of simple oxides on GaN. A change of insulator within one group's values was 0.63 eV off, against 1.03 eV for predicting no change, but among the metal oxides alone it was hardly better than predicting no change. Barriers for electrons failed the same check (1.6 eV off, no better than no change), and oxynitrides, the interface's own dipole and the other properties are unchecked.", "properties": {"barrier for holes": {"bar": "missed, with an error in a change of 0.63 eV, where 0.5 was allowed and predicting no change gives 1.03", "least_change_taken_as_resolved": "0.65 eV"}}, "failed": {"barrier for electrons": "an error in a change of 1.63 eV, against a bar of 0.50 and 1.60 for predicting no change"}}, "known_limit": "Against 12 measured cases on GaN and SiC, ten of this method's conduction edges were within about 0.8 eV, as often high as low. MgO's was about 3 eV too low, and that of an oxide of Al and Ti 1.5 eV too high. So a change in the barrier for electrons between insulators was no better than predicting none.", "caveats": ["By our own rule, a cell is partly crystallised if its cations' strongest Bragg peak is over half a perfect crystal's. Glassy ones have 0.15 to 0.4 of it, and some lie between.", "The hybrid's gaps of these glasses can miss those of real films by about 2 eV either way. Silica's is 9.9 eV against a measured 8.9 (Afanas'ev and Stesmans, 2000), and MgO's barriers on GaN are 2.3 eV for holes and 0.1 for electrons, against a measured 1.2 and 2.8 (Supardan and colleagues, 2019)."], "quench_ps": 13.8, "partly_crystallised": false, "strongest_bragg_peak_of_the_cations": 0.22, "barriers_ev": {"electrons": -0.074, "holes": 2.221}, "r2scan_gap_at_one_k_point_ev": 1.818, "largest_force_left_ev_angstrom": 0.046, "structure_from_learned_potential": {"lattice_angstrom": [[9.228, 5.328, 0.0], [-9.228, 5.328, 0.0], [0.0, 0.0, 49.94]], "sites_fractional": [["Si", 0.0019, 0.5062, 0.5486], ["Si", 0.1722, 0.8382, 0.5512], ["Si", 0.0008, 0.0044, 0.5502], ["Si", 0.164, 0.3369, 0.5484], ["Si", 0.3388, 0.6714, 0.5487], ["Si", 0.3345, 0.1694, 0.5492], ["Si", 0.5005, 0.501, 0.5491], ["Si", 0.6701, 0.8378, 0.549], ["Si", 0.5025, 0.0035, 0.5472], ["Si", 0.668, 0.3378, 0.5496], ["Si", 0.8377, 0.6727, 0.5479], ["Si", 0.8321, 0.1684, 0.547], ["C", 0.1703, 0.6711, 0.5371], ["C", 0.3343, 0.0023, 0.5364], ["C", 0.1671, 0.1706, 0.5368], ["C", 0.3341, 0.502, 0.5369], ["C", 0.5034, 0.8361, 0.5354], ["C", 0.5014, 0.3357, 0.5362], ["C", 0.6677, 0.6696, 0.5365], ["C", 0.8346, 0.0023, 0.536], ["C", 0.6672, 0.1718, 0.5359], ["C", 0.8349, 0.5035, 0.5362], ["C", 0.0054, 0.8388, 0.5371], ["C", 0.9994, 0.3376, 0.5354], ["Si", 0.1672, 0.6678, 0.4987], ["Si", 0.3328, 1.0, 0.4986], ["Si", 0.1665, 0.1671, 0.4987], ["Si", 0.3335, 0.5001, 0.4985], ["Si", 0.5006, 0.8335, 0.498], ["Si", 0.5003, 0.3336, 0.4985], ["Si", 0.6666, 0.6672, 0.4985], ["Si", 0.8336, 0.9999, 0.4983], ["Si", 0.6665, 0.168, 0.4981], ["Si", 0.8334, 0.5002, 0.4984], ["Si", 0.0015, 0.8346, 0.4989], ["Si", 1.0, 0.3342, 0.498], ["C", 0.1667, 0.5, 0.4858], ["C", 0.3333, 0.8333, 0.4858], ["C", 0.1667, 1.0, 0.4858], ["C", 0.3333, 0.3333, 0.4858], ["C", 0.5, 0.6667, 0.4858], ["C", 0.5, 0.1667, 0.4858], ["C", 0.6667, 0.5, 0.4858], ["C", 0.8333, 0.8333, 0.4858], ["C", 0.6667, 1.0, 0.4858], ["C", 0.8333, 0.3333, 0.4858], ["C", 0.0, 0.6667, 0.4858], ["C", 0.0, 0.1667, 0.4858], ["Si", 0.1667, 0.5, 0.4479], ["Si", 0.3333, 0.8333, 0.4479], ["Si", 0.1667, 1.0, 0.4479], ["Si", 0.3333, 0.3333, 0.4479], ["Si", 0.5, 0.6667, 0.4479], ["Si", 0.5, 0.1667, 0.4479], ["Si", 0.6667, 0.5, 0.4479], ["Si", 0.8333, 0.8333, 0.4479], ["Si", 0.6667, 1.0, 0.4479], ["Si", 0.8333, 0.3333, 0.4479], ["Si", 0.0, 0.6667, 0.4479], ["Si", 0.0, 0.1667, 0.4479], ["C", 0.1667, 0.6667, 0.4353], ["C", 0.3333, 0.0, 0.4353], ["C", 0.1667, 0.1667, 0.4353], ["C", 0.3333, 0.5, 0.4353], ["C", 0.5, 0.8333, 0.4353], ["C", 0.5, 0.3333, 0.4353], ["C", 0.6667, 0.6667, 0.4353], ["C", 0.8333, 0.0, 0.4353], ["C", 0.6667, 0.1667, 0.4353], ["C", 0.8333, 0.5, 0.4353], ["C", 0.0, 0.8333, 0.4353], ["C", 0.0, 0.3333, 0.4353], ["Si", 0.1667, 0.6667, 0.3975], ["Si", 0.3333, 0.0, 0.3975], ["Si", 0.1667, 0.1667, 0.3975], ["Si", 0.3333, 0.5, 0.3975], ["Si", 0.5, 0.8333, 0.3975], ["Si", 0.5, 0.3333, 0.3975], ["Si", 0.6667, 0.6667, 0.3975], ["Si", 0.8333, 0.0, 0.3975], ["Si", 0.6667, 0.1667, 0.3975], ["Si", 0.8333, 0.5, 0.3975], ["Si", 0.0, 0.8333, 0.3975], ["Si", 0.0, 0.3333, 0.3975], ["C", 1.0, 0.5, 0.385], ["C", 0.1667, 0.8333, 0.385], ["C", 0.0, 0.0, 0.385], ["C", 0.1667, 0.3333, 0.385], ["C", 0.3333, 0.6667, 0.385], ["C", 0.3333, 0.1667, 0.385], ["C", 0.5, 0.5, 0.385], ["C", 0.6667, 0.8333, 0.385], ["C", 0.5, 1.0, 0.385], ["C", 0.6667, 0.3333, 0.385], ["C", 0.8333, 0.6667, 0.385], ["C", 0.8333, 0.1667, 0.385], ["Si", 1.0, 0.5, 0.3471], ["Si", 0.1667, 0.8333, 0.3471], ["Si", 0.0, 0.0, 0.3471], ["Si", 0.1667, 0.3333, 0.3471], ["Si", 0.3333, 0.6667, 0.3471], ["Si", 0.3333, 0.1667, 0.3471], ["Si", 0.5, 0.5, 0.3471], ["Si", 0.6667, 0.8333, 0.3471], ["Si", 0.5, 1.0, 0.3471], ["Si", 0.6667, 0.3333, 0.3471], ["Si", 0.8333, 0.6667, 0.3471], ["Si", 0.8333, 0.1667, 0.3471], ["C", 0.1667, 0.6667, 0.3344], ["C", 0.3333, 0.0, 0.3344], ["C", 0.1667, 0.1667, 0.3344], ["C", 0.3333, 0.5, 0.3344], ["C", 0.5, 0.8333, 0.3344], ["C", 0.5, 0.3333, 0.3344], ["C", 0.6667, 0.6667, 0.3344], ["C", 0.8333, 0.0, 0.3344], ["C", 0.6667, 0.1667, 0.3344], ["C", 0.8333, 0.5, 0.3344], ["C", 0.0, 0.8333, 0.3344], ["C", 0.0, 0.3333, 0.3344], ["H", 0.1667, 0.6667, 0.313], ["H", 0.3333, 0.0, 0.313], ["H", 0.1667, 0.1667, 0.313], ["H", 0.3333, 0.5, 0.313], ["H", 0.5, 0.8333, 0.313], ["H", 0.5, 0.3333, 0.313], ["H", 0.6667, 0.6667, 0.313], ["H", 0.8333, 0.0, 0.313], ["H", 0.6667, 0.1667, 0.313], ["H", 0.8333, 0.5, 0.313], ["H", 0.0, 0.8333, 0.313], ["H", 0.0, 0.3333, 0.313], ["Si", 0.0001, 0.5012, 0.001], ["Si", 0.1663, 0.8302, 0.9982], ["Si", 0.0012, 0.002, 0.0004], ["Si", 0.167, 0.335, 0.9991], ["Si", 0.3343, 0.6686, 1.0], ["Si", 0.3295, 0.1679, 0.999], ["Si", 0.5048, 0.5017, 0.9989], ["Si", 0.6694, 0.8422, 0.9999], ["Si", 0.5002, 0.0025, 0.0001], ["Si", 0.6663, 0.3311, 0.0015], ["Si", 0.835, 0.6687, 0.0009], ["Si", 0.8369, 0.1719, 0.0005], ["C", 0.168, 0.6681, 0.013], ["C", 0.3314, 0.0006, 0.011], ["C", 0.1666, 0.1689, 0.0129], ["C", 0.3366, 0.5014, 0.0112], ["C", 0.5001, 0.8354, 0.0125], ["C", 0.4985, 0.333, 0.0122], ["C", 0.6677, 0.6714, 0.012], ["C", 0.836, 0.0038, 0.0128], ["C", 0.6675, 0.1664, 0.0133], ["C", 0.8327, 0.5006, 0.0133], ["C", 0.0025, 0.8346, 0.012], ["C", 0.0024, 0.336, 0.0127], ["Si", 0.1671, 0.6673, 0.0505], ["Si", 0.3326, 0.9999, 0.0498], ["Si", 0.1668, 0.1672, 0.0504], ["Si", 0.334, 0.5, 0.0499], ["Si", 0.4999, 0.8336, 0.0504], ["Si", 0.4991, 0.3331, 0.0503], ["Si", 0.6665, 0.6676, 0.0502], ["Si", 0.8338, 0.0007, 0.0505], ["Si", 0.6668, 0.1664, 0.0508], ["Si", 0.8333, 0.5001, 0.0508], ["Si", 0.0009, 0.8336, 0.0502], ["Si", 0.0006, 0.3335, 0.0505], ["C", 0.1667, 0.5, 0.0629], ["C", 0.3333, 0.8333, 0.0629], ["C", 0.1667, 1.0, 0.0629], ["C", 0.3333, 0.3333, 0.0629], ["C", 0.5, 0.6667, 0.0629], ["C", 0.5, 0.1667, 0.0629], ["C", 0.6667, 0.5, 0.0629], ["C", 0.8333, 0.8333, 0.0629], ["C", 0.6667, 1.0, 0.0629], ["C", 0.8333, 0.3333, 0.0629], ["C", 0.0, 0.6667, 0.0629], ["C", 0.0, 0.1667, 0.0629], ["Si", 0.1667, 0.5, 0.1008], ["Si", 0.3333, 0.8333, 0.1008], ["Si", 0.1667, 1.0, 0.1008], ["Si", 0.3333, 0.3333, 0.1008], ["Si", 0.5, 0.6667, 0.1008], ["Si", 0.5, 0.1667, 0.1008], ["Si", 0.6667, 0.5, 0.1008], ["Si", 0.8333, 0.8333, 0.1008], ["Si", 0.6667, 1.0, 0.1008], ["Si", 0.8333, 0.3333, 0.1008], ["Si", 0.0, 0.6667, 0.1008], ["Si", 0.0, 0.1667, 0.1008], ["C", 0.1667, 0.6667, 0.1135], ["C", 0.3333, 0.0, 0.1135], ["C", 0.1667, 0.1667, 0.1135], ["C", 0.3333, 0.5, 0.1135], ["C", 0.5, 0.8333, 0.1135], ["C", 0.5, 0.3333, 0.1135], ["C", 0.6667, 0.6667, 0.1135], ["C", 0.8333, 0.0, 0.1135], ["C", 0.6667, 0.1667, 0.1135], ["C", 0.8333, 0.5, 0.1135], ["C", 0.0, 0.8333, 0.1135], ["C", 0.0, 0.3333, 0.1135], ["Si", 0.1667, 0.6667, 0.1513], ["Si", 0.3333, 0.0, 0.1513], ["Si", 0.1667, 0.1667, 0.1513], ["Si", 0.3333, 0.5, 0.1513], ["Si", 0.5, 0.8333, 0.1513], ["Si", 0.5, 0.3333, 0.1513], ["Si", 0.6667, 0.6667, 0.1513], ["Si", 0.8333, 0.0, 0.1513], ["Si", 0.6667, 0.1667, 0.1513], ["Si", 0.8333, 0.5, 0.1513], ["Si", 0.0, 0.8333, 0.1513], ["Si", 0.0, 0.3333, 0.1513], ["C", 1.0, 0.5, 0.1637], ["C", 0.1667, 0.8333, 0.1637], ["C", 0.0, 0.0, 0.1637], ["C", 0.1667, 0.3333, 0.1637], ["C", 0.3333, 0.6667, 0.1637], ["C", 0.3333, 0.1667, 0.1637], ["C", 0.5, 0.5, 0.1637], ["C", 0.6667, 0.8333, 0.1637], ["C", 0.5, 1.0, 0.1637], ["C", 0.6667, 0.3333, 0.1637], ["C", 0.8333, 0.6667, 0.1637], ["C", 0.8333, 0.1667, 0.1637], ["Si", 1.0, 0.5, 0.2017], ["Si", 0.1667, 0.8333, 0.2017], ["Si", 0.0, 0.0, 0.2017], ["Si", 0.1667, 0.3333, 0.2017], ["Si", 0.3333, 0.6667, 0.2017], ["Si", 0.3333, 0.1667, 0.2017], ["Si", 0.5, 0.5, 0.2017], ["Si", 0.6667, 0.8333, 0.2017], ["Si", 0.5, 1.0, 0.2017], ["Si", 0.6667, 0.3333, 0.2017], ["Si", 0.8333, 0.6667, 0.2017], ["Si", 0.8333, 0.1667, 0.2017], ["C", 0.1667, 0.6667, 0.2143], ["C", 0.3333, 0.0, 0.2143], ["C", 0.1667, 0.1667, 0.2143], ["C", 0.3333, 0.5, 0.2143], ["C", 0.5, 0.8333, 0.2143], ["C", 0.5, 0.3333, 0.2143], ["C", 0.6667, 0.6667, 0.2143], ["C", 0.8333, 0.0, 0.2143], ["C", 0.6667, 0.1667, 0.2143], ["C", 0.8333, 0.5, 0.2143], ["C", 0.0, 0.8333, 0.2143], ["C", 0.0, 0.3333, 0.2143], ["H", 0.1667, 0.6667, 0.2357], ["H", 0.3333, 0.0, 0.2357], ["H", 0.1667, 0.1667, 0.2357], ["H", 0.3333, 0.5, 0.2357], ["H", 0.5, 0.8333, 0.2357], ["H", 0.5, 0.3333, 0.2357], ["H", 0.6667, 0.6667, 0.2357], ["H", 0.8333, 0.0, 0.2357], ["H", 0.6667, 0.1667, 0.2357], ["H", 0.8333, 0.5, 0.2357], ["H", 0.0, 0.8333, 0.2357], ["H", 0.0, 0.3333, 0.2357], ["O", 0.8227, 0.976, 0.7898], ["O", 0.428, 0.5765, 0.8952], ["O", 0.8374, 0.1792, 0.5797], ["Sr", 0.0202, 0.2889, 0.8333], ["Sr", 0.4746, 0.6893, 0.6972], ["O", 0.8231, 0.2419, 0.7469], ["O", 0.6665, 0.3356, 0.9688], ["Sr", 0.4087, 0.0675, 0.6143], ["O", 0.0891, 0.0192, 0.7648], ["O", 0.3848, 0.9248, 0.7691], ["O", 0.2699, 0.4254, 0.8468], ["O", 0.8413, 0.8784, 0.7017], ["Sr", 0.3043, 0.0793, 0.7944], ["O", 0.1325, 0.585, 0.9197], ["O", 0.1603, 0.8067, 0.9651], ["O", 0.0507, 0.5477, 0.6578], ["O", 0.8305, 0.6662, 0.5807], ["O", 0.0044, 0.5005, 0.582], ["O", 0.5099, 0.4981, 0.582], ["Sr", 0.1309, 0.3677, 0.6637], ["O", 0.8293, 0.1733, 0.9677], ["Sr", 0.6463, 0.1689, 0.8669], ["Sr", 0.1825, 0.3961, 0.8983], ["O", 0.7215, 0.2835, 0.6913], ["O", 0.5421, 0.3392, 0.7503], ["Sr", 0.7101, 0.7699, 0.8194], ["Al", 0.117, 0.7133, 0.6738], ["O", 0.0596, 0.2629, 0.7817], ["O", 0.3372, 0.0724, 0.7081], ["Al", 0.0141, 0.0822, 0.7908], ["Al", 0.596, 0.5261, 0.7506], ["Sr", 0.2349, 0.2889, 0.7459], ["Sr", 0.5179, 0.3253, 0.6985], ["O", 0.532, 0.5054, 0.9658], ["Al", 0.6742, 0.5165, 0.5941], ["Sr", 0.4827, 0.1721, 0.9314], ["Sr", 0.1037, 0.0245, 0.6825], ["O", 0.2502, 0.7394, 0.6977], ["Al", 0.6891, 0.4972, 0.9542], ["O", 0.3789, 0.3381, 0.8006], ["O", 0.3255, 0.6688, 0.967], ["Sr", 0.3299, 0.2156, 0.8518], ["Sr", 0.5617, 0.1149, 0.7388], ["O", 0.7609, 0.7788, 0.908], ["Sr", 0.4157, 0.7096, 0.8594], ["O", 0.5751, 0.5253, 0.8381], ["Sr", 0.2013, 0.6661, 0.6169], ["Sr", 0.8303, 0.1126, 0.7065], ["O", 0.3354, 0.1684, 0.5815], ["Sr", 0.8315, 0.8463, 0.7514], ["O", 0.9245, 0.2735, 0.8794], ["O", 0.1918, 0.8539, 0.6491], ["O", 0.8285, 0.659, 0.9681], ["Al", 0.152, 0.1674, 0.9516], ["Sr", 0.8273, 0.0115, 0.8901], ["O", 0.0075, 0.5074, 0.9685], ["O", 0.7493, 0.6041, 0.7274], ["Sr", 0.8958, 0.4733, 0.7229], ["Al", 0.5463, 0.4924, 0.6487], ["Al", 0.7986, 0.6992, 0.6964], ["O", 0.7012, 0.5588, 0.6277], ["O", 0.3826, 0.4963, 0.6484], ["Al", 0.4075, 0.483, 0.8212], ["O", 0.1447, 0.3449, 0.5813], ["O", 0.4916, 0.3008, 0.6478], ["O", 0.4371, 0.6574, 0.8115], ["O", 0.6889, 0.6274, 0.7791], ["Sr", 0.883, 0.3616, 0.9279], ["O", 0.49, 0.2415, 0.8865], ["Sr", 0.9665, 0.8274, 0.9324], ["O", 0.9699, 0.7134, 0.6906], ["Sr", 0.1998, 0.864, 0.7348], ["O", 0.5762, 0.9364, 0.709], ["O", 0.3111, 0.1679, 0.9659], ["O", 0.163, 0.3228, 0.9664], ["O", 0.5112, 0.9971, 0.5798], ["Sr", 0.7944, 0.3921, 0.6469], ["Al", 0.1637, 0.6478, 0.9521], ["Sr", 0.2745, 0.2897, 0.6133], ["O", 0.673, 0.8716, 0.9672], ["O", 0.9494, 0.2972, 0.6271], ["Al", 0.9444, 0.336, 0.7736], ["O", 0.6653, 0.8472, 0.5824], ["Al", 0.675, 0.0281, 0.9531], ["O", 0.5148, 0.0127, 0.9673], ["Sr", 0.5217, 0.6872, 0.9351], ["Sr", 0.0071, 0.8461, 0.6136], ["O", 0.1198, 0.1426, 0.9177], ["Sr", 0.8463, 0.0361, 0.6164], ["Sr", 0.6201, 0.5285, 0.8859], ["O", 0.4515, 0.5523, 0.7388], ["O", 0.7225, 0.464, 0.9225], ["O", 0.1798, 0.8374, 0.5842], ["Sr", 0.6346, 0.0409, 0.8042], ["O", 0.5033, 0.1519, 0.8257], ["O", 0.486, 0.8801, 0.6282], ["Sr", 0.6433, 0.3964, 0.8027], ["O", 0.0691, 0.09, 0.6394], ["O", 0.993, 0.0052, 0.5824], ["Al", 0.9818, 0.335, 0.5934], ["O", 0.6365, 0.5849, 0.6787], ["Sr", 0.4405, 0.9714, 0.6756], ["Al", 0.5112, 0.8468, 0.5952], ["O", 0.6694, 0.0676, 0.9196], ["O", 0.8373, 0.3068, 0.8032], ["O", 0.0109, 0.0084, 0.9676], ["O", 0.3616, 0.6881, 0.5815], ["O", 0.6714, 0.3558, 0.5828], ["O", 0.6482, 0.9397, 0.8501], ["Sr", 0.3295, 0.6629, 0.7699], ["O", 0.0634, 0.5172, 0.7613], ["O", 0.1018, 0.2351, 0.7033], ["O", 0.0881, 0.0835, 0.8225]]}, "structure_after_r2scan": {"lattice_angstrom": [[9.228, 5.328, 0.0], [-9.228, 5.328, 0.0], [0.0, 0.0, 49.94]], "sites_fractional": [["Si", 0.9997, 0.5017, 0.5486], ["Si", 0.1697, 0.8349, 0.5511], ["Si", 0.9998, 0.0017, 0.5504], ["Si", 0.1655, 0.3348, 0.5478], ["Si", 0.3363, 0.6683, 0.5483], ["Si", 0.3329, 0.1684, 0.5497], ["Si", 0.4985, 0.4992, 0.5488], ["Si", 0.6681, 0.8348, 0.5486], ["Si", 0.5009, 0.0011, 0.5474], ["Si", 0.6657, 0.3342, 0.5494], ["Si", 0.8336, 0.668, 0.5481], ["Si", 0.8308, 0.166, 0.5473], ["C", 0.1678, 0.668, 0.5371], ["C", 0.333, 0.0008, 0.5369], ["C", 0.166, 0.1677, 0.5367], ["C", 0.3334, 0.5007, 0.5363], ["C", 0.5015, 0.8342, 0.5354], ["C", 0.4996, 0.3334, 0.5362], ["C", 0.6662, 0.6678, 0.5362], ["C", 0.8336, 0.0003, 0.5362], ["C", 0.666, 0.1688, 0.5361], ["C", 0.8335, 0.5006, 0.5363], ["C", 0.0025, 0.8351, 0.5375], ["C", 0.9986, 0.3345, 0.5355], ["Si", 0.1667, 0.6671, 0.4988], ["Si", 0.3327, 0.9999, 0.4988], ["Si", 0.1664, 0.1665, 0.4987], ["Si", 0.3335, 0.5, 0.4983], ["Si", 0.5003, 0.8332, 0.498], ["Si", 0.4998, 0.333, 0.4986], ["Si", 0.6664, 0.6669, 0.4984], ["Si", 0.8335, 0.9997, 0.4984], ["Si", 0.6663, 0.1674, 0.4982], ["Si", 0.8332, 0.4998, 0.4984], ["Si", 0.0009, 0.8339, 0.499], ["Si", 0.9996, 0.3335, 0.498], ["C", 0.1667, 0.5, 0.4858], ["C", 0.3333, 0.8333, 0.4858], ["C", 0.1667, 1.0, 0.4858], ["C", 0.3333, 0.3333, 0.4858], ["C", 0.5, 0.6667, 0.4858], ["C", 0.5, 0.1667, 0.4858], ["C", 0.6667, 0.5, 0.4858], ["C", 0.8333, 0.8333, 0.4858], ["C", 0.6667, 1.0, 0.4858], ["C", 0.8333, 0.3333, 0.4858], ["C", 0.0, 0.6667, 0.4858], ["C", 0.0, 0.1667, 0.4858], ["Si", 0.1667, 0.5, 0.4479], ["Si", 0.3333, 0.8333, 0.4479], ["Si", 0.1667, 1.0, 0.4479], ["Si", 0.3333, 0.3333, 0.4479], ["Si", 0.5, 0.6667, 0.4479], ["Si", 0.5, 0.1667, 0.4479], ["Si", 0.6667, 0.5, 0.4479], ["Si", 0.8333, 0.8333, 0.4479], ["Si", 0.6667, 1.0, 0.4479], ["Si", 0.8333, 0.3333, 0.4479], ["Si", 0.0, 0.6667, 0.4479], ["Si", 0.0, 0.1667, 0.4479], ["C", 0.1667, 0.6667, 0.4353], ["C", 0.3333, 0.0, 0.4353], ["C", 0.1667, 0.1667, 0.4353], ["C", 0.3333, 0.5, 0.4353], ["C", 0.5, 0.8333, 0.4353], ["C", 0.5, 0.3333, 0.4353], ["C", 0.6667, 0.6667, 0.4353], ["C", 0.8333, 0.0, 0.4353], ["C", 0.6667, 0.1667, 0.4353], ["C", 0.8333, 0.5, 0.4353], ["C", 0.0, 0.8333, 0.4353], ["C", 0.0, 0.3333, 0.4353], ["Si", 0.1667, 0.6667, 0.3975], ["Si", 0.3333, 0.0, 0.3975], ["Si", 0.1667, 0.1667, 0.3975], ["Si", 0.3333, 0.5, 0.3975], ["Si", 0.5, 0.8333, 0.3975], ["Si", 0.5, 0.3333, 0.3975], ["Si", 0.6667, 0.6667, 0.3975], ["Si", 0.8333, 0.0, 0.3975], ["Si", 0.6667, 0.1667, 0.3975], ["Si", 0.8333, 0.5, 0.3975], ["Si", 0.0, 0.8333, 0.3975], ["Si", 0.0, 0.3333, 0.3975], ["C", 1.0, 0.5, 0.385], ["C", 0.1667, 0.8333, 0.385], ["C", 0.0, 0.0, 0.385], ["C", 0.1667, 0.3333, 0.385], ["C", 0.3333, 0.6667, 0.385], ["C", 0.3333, 0.1667, 0.385], ["C", 0.5, 0.5, 0.385], ["C", 0.6667, 0.8333, 0.385], ["C", 0.5, 1.0, 0.385], ["C", 0.6667, 0.3333, 0.385], ["C", 0.8333, 0.6667, 0.385], ["C", 0.8333, 0.1667, 0.385], ["Si", 1.0, 0.5, 0.3471], ["Si", 0.1667, 0.8333, 0.3471], ["Si", 0.0, 0.0, 0.3471], ["Si", 0.1667, 0.3333, 0.3471], ["Si", 0.3333, 0.6667, 0.3471], ["Si", 0.3333, 0.1667, 0.3471], ["Si", 0.5, 0.5, 0.3471], ["Si", 0.6667, 0.8333, 0.3471], ["Si", 0.5, 1.0, 0.3471], ["Si", 0.6667, 0.3333, 0.3471], ["Si", 0.8333, 0.6667, 0.3471], ["Si", 0.8333, 0.1667, 0.3471], ["C", 0.1667, 0.6667, 0.3344], ["C", 0.3333, 0.0, 0.3344], ["C", 0.1667, 0.1667, 0.3344], ["C", 0.3333, 0.5, 0.3344], ["C", 0.5, 0.8333, 0.3344], ["C", 0.5, 0.3333, 0.3344], ["C", 0.6667, 0.6667, 0.3344], ["C", 0.8333, 0.0, 0.3344], ["C", 0.6667, 0.1667, 0.3344], ["C", 0.8333, 0.5, 0.3344], ["C", 0.0, 0.8333, 0.3344], ["C", 0.0, 0.3333, 0.3344], ["H", 0.1667, 0.6667, 0.313], ["H", 0.3333, 0.0, 0.313], ["H", 0.1667, 0.1667, 0.313], ["H", 0.3333, 0.5, 0.313], ["H", 0.5, 0.8333, 0.313], ["H", 0.5, 0.3333, 0.313], ["H", 0.6667, 0.6667, 0.313], ["H", 0.8333, 0.0, 0.313], ["H", 0.6667, 0.1667, 0.313], ["H", 0.8333, 0.5, 0.313], ["H", 0.0, 0.8333, 0.313], ["H", 0.0, 0.3333, 0.313], ["Si", 0.9984, 0.4977, 0.001], ["Si", 0.1649, 0.8269, 0.9981], ["Si", 0.9991, 0.9981, 0.0005], ["Si", 0.165, 0.3309, 0.9988], ["Si", 0.3326, 0.6652, 0.9998], ["Si", 0.3289, 0.1646, 0.9995], ["Si", 0.503, 0.4979, 0.999], ["Si", 0.6673, 0.8367, 0.0], ["Si", 0.4989, 0.999, 0.0003], ["Si", 0.6651, 0.3279, 0.0019], ["Si", 0.833, 0.6645, 0.0007], ["Si", 0.8341, 0.1675, 0.0003], ["C", 0.1665, 0.6648, 0.0128], ["C", 0.3303, 0.9973, 0.0111], ["C", 0.1651, 0.1658, 0.0128], ["C", 0.3346, 0.498, 0.0109], ["C", 0.4985, 0.8317, 0.0125], ["C", 0.4975, 0.3302, 0.0125], ["C", 0.6664, 0.6677, 0.012], ["C", 0.834, 0.0002, 0.0127], ["C", 0.6662, 0.1636, 0.0134], ["C", 0.8319, 0.4977, 0.0133], ["C", 0.0007, 0.8311, 0.0118], ["C", 0.0005, 0.3323, 0.0124], ["Si", 0.1668, 0.6668, 0.0504], ["Si", 0.3323, 0.9991, 0.0498], ["Si", 0.1664, 0.1668, 0.0504], ["Si", 0.3336, 0.4993, 0.0497], ["Si", 0.4995, 0.8328, 0.0503], ["Si", 0.4989, 0.3327, 0.0503], ["Si", 0.6663, 0.667, 0.0502], ["Si", 0.8335, 0.0001, 0.0504], ["Si", 0.6666, 0.166, 0.0508], ["Si", 0.8333, 0.4997, 0.0508], ["Si", 0.0005, 0.8328, 0.0501], ["Si", 0.0002, 0.3328, 0.0503], ["C", 0.1667, 0.5, 0.0629], ["C", 0.3333, 0.8333, 0.0629], ["C", 0.1667, 1.0, 0.0629], ["C", 0.3333, 0.3333, 0.0629], ["C", 0.5, 0.6667, 0.0629], ["C", 0.5, 0.1667, 0.0629], ["C", 0.6667, 0.5, 0.0629], ["C", 0.8333, 0.8333, 0.0629], ["C", 0.6667, 1.0, 0.0629], ["C", 0.8333, 0.3333, 0.0629], ["C", 0.0, 0.6667, 0.0629], ["C", 0.0, 0.1667, 0.0629], ["Si", 0.1667, 0.5, 0.1008], ["Si", 0.3333, 0.8333, 0.1008], ["Si", 0.1667, 1.0, 0.1008], ["Si", 0.3333, 0.3333, 0.1008], ["Si", 0.5, 0.6667, 0.1008], ["Si", 0.5, 0.1667, 0.1008], ["Si", 0.6667, 0.5, 0.1008], ["Si", 0.8333, 0.8333, 0.1008], ["Si", 0.6667, 1.0, 0.1008], ["Si", 0.8333, 0.3333, 0.1008], ["Si", 0.0, 0.6667, 0.1008], ["Si", 0.0, 0.1667, 0.1008], ["C", 0.1667, 0.6667, 0.1135], ["C", 0.3333, 0.0, 0.1135], ["C", 0.1667, 0.1667, 0.1135], ["C", 0.3333, 0.5, 0.1135], ["C", 0.5, 0.8333, 0.1135], ["C", 0.5, 0.3333, 0.1135], ["C", 0.6667, 0.6667, 0.1135], ["C", 0.8333, 0.0, 0.1135], ["C", 0.6667, 0.1667, 0.1135], ["C", 0.8333, 0.5, 0.1135], ["C", 0.0, 0.8333, 0.1135], ["C", 0.0, 0.3333, 0.1135], ["Si", 0.1667, 0.6667, 0.1513], ["Si", 0.3333, 0.0, 0.1513], ["Si", 0.1667, 0.1667, 0.1513], ["Si", 0.3333, 0.5, 0.1513], ["Si", 0.5, 0.8333, 0.1513], ["Si", 0.5, 0.3333, 0.1513], ["Si", 0.6667, 0.6667, 0.1513], ["Si", 0.8333, 0.0, 0.1513], ["Si", 0.6667, 0.1667, 0.1513], ["Si", 0.8333, 0.5, 0.1513], ["Si", 0.0, 0.8333, 0.1513], ["Si", 0.0, 0.3333, 0.1513], ["C", 1.0, 0.5, 0.1637], ["C", 0.1667, 0.8333, 0.1637], ["C", 0.0, 0.0, 0.1637], ["C", 0.1667, 0.3333, 0.1637], ["C", 0.3333, 0.6667, 0.1637], ["C", 0.3333, 0.1667, 0.1637], ["C", 0.5, 0.5, 0.1637], ["C", 0.6667, 0.8333, 0.1637], ["C", 0.5, 1.0, 0.1637], ["C", 0.6667, 0.3333, 0.1637], ["C", 0.8333, 0.6667, 0.1637], ["C", 0.8333, 0.1667, 0.1637], ["Si", 1.0, 0.5, 0.2017], ["Si", 0.1667, 0.8333, 0.2017], ["Si", 0.0, 0.0, 0.2017], ["Si", 0.1667, 0.3333, 0.2017], ["Si", 0.3333, 0.6667, 0.2017], ["Si", 0.3333, 0.1667, 0.2017], ["Si", 0.5, 0.5, 0.2017], ["Si", 0.6667, 0.8333, 0.2017], ["Si", 0.5, 1.0, 0.2017], ["Si", 0.6667, 0.3333, 0.2017], ["Si", 0.8333, 0.6667, 0.2017], ["Si", 0.8333, 0.1667, 0.2017], ["C", 0.1667, 0.6667, 0.2143], ["C", 0.3333, 0.0, 0.2143], ["C", 0.1667, 0.1667, 0.2143], ["C", 0.3333, 0.5, 0.2143], ["C", 0.5, 0.8333, 0.2143], ["C", 0.5, 0.3333, 0.2143], ["C", 0.6667, 0.6667, 0.2143], ["C", 0.8333, 0.0, 0.2143], ["C", 0.6667, 0.1667, 0.2143], ["C", 0.8333, 0.5, 0.2143], ["C", 0.0, 0.8333, 0.2143], ["C", 0.0, 0.3333, 0.2143], ["H", 0.1667, 0.6667, 0.2357], ["H", 0.3333, 0.0, 0.2357], ["H", 0.1667, 0.1667, 0.2357], ["H", 0.3333, 0.5, 0.2357], ["H", 0.5, 0.8333, 0.2357], ["H", 0.5, 0.3333, 0.2357], ["H", 0.6667, 0.6667, 0.2357], ["H", 0.8333, 0.0, 0.2357], ["H", 0.6667, 0.1667, 0.2357], ["H", 0.8333, 0.5, 0.2357], ["H", 0.0, 0.8333, 0.2357], ["H", 0.0, 0.3333, 0.2357], ["O", 0.7964, 0.9263, 0.7925], ["O", 0.4145, 0.5493, 0.8954], ["O", 0.8371, 0.1771, 0.5802], ["Sr", 0.9999, 0.2439, 0.8346], ["Sr", 0.469, 0.6422, 0.6981], ["O", 0.7933, 0.1786, 0.7483], ["O", 0.6644, 0.3302, 0.9691], ["Sr", 0.3884, 0.0483, 0.6136], ["O", 0.0597, 0.9707, 0.7661], ["O", 0.3496, 0.864, 0.77], ["O", 0.2493, 0.3785, 0.8475], ["O", 0.8213, 0.8392, 0.7015], ["Sr", 0.2701, 0.0202, 0.7962], ["O", 0.1292, 0.5774, 0.9195], ["O", 0.1579, 0.8017, 0.9649], ["O", 0.0111, 0.5255, 0.6535], ["O", 0.8197, 0.6551, 0.5809], ["O", 0.0015, 0.4912, 0.5822], ["O", 0.506, 0.4973, 0.5815], ["Sr", 0.1248, 0.3815, 0.6694], ["O", 0.8229, 0.1638, 0.9673], ["Sr", 0.63, 0.1345, 0.8687], ["Sr", 0.1689, 0.3687, 0.8997], ["O", 0.7056, 0.2376, 0.69], ["O", 0.5556, 0.3034, 0.7496], ["Sr", 0.687, 0.7175, 0.8205], ["Al", 0.0937, 0.6776, 0.6732], ["O", 0.0318, 0.2104, 0.7839], ["O", 0.3188, 0.0197, 0.7092], ["Al", 0.9875, 0.0303, 0.793], ["Al", 0.5798, 0.4815, 0.7515], ["Sr", 0.2025, 0.2405, 0.7473], ["Sr", 0.4964, 0.2731, 0.6981], ["O", 0.5287, 0.4995, 0.9657], ["Al", 0.6624, 0.5041, 0.5939], ["Sr", 0.4792, 0.1612, 0.9332], ["Sr", 0.0851, 0.9901, 0.6829], ["O", 0.2287, 0.6714, 0.6935], ["Al", 0.6841, 0.4892, 0.9542], ["O", 0.3538, 0.2903, 0.7997], ["O", 0.3225, 0.6634, 0.9668], ["Sr", 0.3113, 0.174, 0.8541], ["Sr", 0.5308, 0.0518, 0.7402], ["O", 0.7515, 0.7528, 0.9084], ["Sr", 0.392, 0.6711, 0.8594], ["O", 0.5506, 0.4695, 0.8384], ["Sr", 0.1893, 0.6521, 0.6155], ["Sr", 0.8092, 0.0727, 0.7049], ["O", 0.3299, 0.1683, 0.5821], ["Sr", 0.8006, 0.8084, 0.7519], ["O", 0.911, 0.2432, 0.8799], ["O", 0.1774, 0.8281, 0.6508], ["O", 0.8249, 0.6506, 0.9678], ["Al", 0.1522, 0.1588, 0.9523], ["Sr", 0.8061, 0.9784, 0.8902], ["O", 0.0053, 0.5025, 0.9683], ["O", 0.7336, 0.5757, 0.7292], ["Sr", 0.8403, 0.4114, 0.7275], ["Al", 0.5319, 0.4564, 0.6497], ["Al", 0.7891, 0.6625, 0.6978], ["O", 0.6823, 0.5296, 0.628], ["O", 0.3714, 0.4659, 0.6531], ["Al", 0.385, 0.4331, 0.8216], ["O", 0.151, 0.3425, 0.5807], ["O", 0.4754, 0.2655, 0.6483], ["O", 0.416, 0.6092, 0.8123], ["O", 0.6661, 0.5809, 0.7806], ["Sr", 0.8778, 0.3518, 0.9291], ["O", 0.4793, 0.2128, 0.8873], ["Sr", 0.9653, 0.8221, 0.9334], ["O", 0.9672, 0.6857, 0.6955], ["Sr", 0.1702, 0.8027, 0.7333], ["O", 0.5553, 0.8875, 0.7101], ["O", 0.3109, 0.1631, 0.9664], ["O", 0.1598, 0.3151, 0.9659], ["O", 0.5083, 0.9921, 0.5802], ["Sr", 0.7694, 0.3528, 0.6438], ["Al", 0.1609, 0.6417, 0.952], ["Sr", 0.2323, 0.2525, 0.6158], ["O", 0.6689, 0.8597, 0.9671], ["O", 0.9817, 0.288, 0.6268], ["Al", 0.9134, 0.2772, 0.7749], ["O", 0.6613, 0.842, 0.5821], ["Al", 0.6691, 0.0146, 0.9534], ["O", 0.5128, 0.0061, 0.9675], ["Sr", 0.5136, 0.6755, 0.9347], ["Sr", 0.9917, 0.8218, 0.6134], ["O", 0.1237, 0.1283, 0.9182], ["Sr", 0.8382, 0.0212, 0.6156], ["Sr", 0.6042, 0.498, 0.8865], ["O", 0.4282, 0.4961, 0.7399], ["O", 0.7107, 0.4433, 0.9227], ["O", 0.1763, 0.8318, 0.5843], ["Sr", 0.6084, 0.9896, 0.8068], ["O", 0.4722, 0.0988, 0.8271], ["O", 0.4834, 0.8689, 0.6282], ["Sr", 0.6163, 0.3425, 0.8032], ["O", 0.0404, 0.0347, 0.6396], ["O", 0.9936, 0.001, 0.5828], ["Al", 0.9894, 0.3284, 0.5931], ["O", 0.6315, 0.5387, 0.6799], ["Sr", 0.4218, 0.9204, 0.6748], ["Al", 0.5063, 0.8393, 0.5947], ["O", 0.6565, 0.0406, 0.9194], ["O", 0.808, 0.2528, 0.8045], ["O", 0.0081, 0.0029, 0.9677], ["O", 0.3561, 0.6831, 0.5812], ["O", 0.6664, 0.3481, 0.5825], ["O", 0.6245, 0.8982, 0.8515], ["Sr", 0.2993, 0.6057, 0.7712], ["O", 0.0308, 0.4574, 0.7621], ["O", 0.0834, 0.2024, 0.7037], ["O", 0.0657, 0.0307, 0.8241]]}, "definitions": "The barrier for holes is the channel's valence edge less the insulator's, and that for electrons is the insulator's conduction edge less the channel's. By our own rule, the glass's valence edge passes over one filled level for every 20 anions, which in oxides usually puts it 0.2 to 0.7 eV under the highest, and with nitrogen can put it further. Its conduction edge passes over up to as many empty levels that are spread over fewer than ten atoms.", "run_times": ["r²SCAN and HSE06 on the channel's crystal (8 atoms): 8 s on 16 vCPUs (Intel Xeon).", "melt, quench and vibrations of the glass with PET-MAD, 6 runs (114 atoms): 2,126 to 2,203 s each on 4 vCPUs (AMD EPYC).", "r²SCAN relaxation of the glass in the DFT code, 6 runs (114 atoms): 162 to 556 s each on 16 vCPUs (AMD EPYC, Intel Xeon).", "levels of the glass in the DFT code, once with HSE06 and twice with dielectric-dependent PBE0, 6 runs (114 atoms): 250 to 429 s each on 16 vCPUs (AMD EPYC).", "melt and quench of the insulator on the channel with PET-MAD, 10 runs (281 atoms): 863 to 1,657 s each on 16 vCPUs (AMD EPYC, Intel Xeon).", "r²SCAN relaxation of the stack in the DFT code, 10 runs (377 atoms): 230 to 572 s each on 16 vCPUs (AMD EPYC, Intel Xeon)."]}